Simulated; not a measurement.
{"formula": "La4SbAsTe2", "space_group": "P2/m", "property": "electric field gradients and quadrupole couplings", "method": {"name": "r²SCAN+rVV10", "program": "dft", "known_error": "In our tests on 74 crystals, 83 quadrupole couplings of various elements lay typically 10% from the measured ones, and within 25% four times in five, though small ones can be far off."}, "notes": ["The gradients are for atoms at rest. Vzz is the tensor's principal value of largest size. A coupling is the size of eQVzz/h, for the isotope's tabulated quadrupole moment Q (Stone, IAEA, INDC(NDS)-0833, 2021). A site's number counts its element's sites in the structure's order.", "Spin–orbit coupling is left out, which can move the gradients at and beside Sb and Te. In our tests it moved some heavy elements' by next to nothing, and Bi's in Bi₂Se₃ by over half."], "caution": "Some of these results are doubtful; see the notes after them.", "values": {"sites": {"La1": {"Vzz_1e21_V_per_m2": -1.09, "asymmetry": 0.13, "isotope": "139La", "quadrupole_coupling_size_MHz": 5.44, "highest_NQR_line_MHz": 1.16}, "La2": {"Vzz_1e21_V_per_m2": 1.08, "asymmetry": 0.49, "isotope": "139La", "quadrupole_coupling_size_MHz": 5.38, "highest_NQR_line_MHz": 1.12}, "Sb": {"Vzz_1e21_V_per_m2": 1.52, "asymmetry": 0.01, "isotope": "121Sb", "quadrupole_coupling_size_MHz": 19.9, "highest_NQR_line_MHz": 5.98}, "As": {"Vzz_1e21_V_per_m2": 0.96, "asymmetry": 0.3, "Vzz_axis": "at 54° to its shortest bond (to La)", "isotope": "75As", "quadrupole_coupling_size_MHz": 7.25, "highest_NQR_line_MHz": 3.68}, "Te1": {"Vzz_1e21_V_per_m2": 1.34, "asymmetry": 0.24}, "Te2": {"Vzz_1e21_V_per_m2": -0.87, "asymmetry": 0.54}}}, "structure": {"cell": {"a": 7.833, "b": 4.507, "c": 7.907, "beta": 109.14}, "sites": [["La", "2m", 0.2665, 0, 0.7717], ["La", "2n", 0.2547, 0.5, 0.235], ["Sb", "1a", 0, 0, 0], ["As", "1e", 0.5, 0.5, 0], ["Te", "1f", 0, 0.5, 0.5], ["Te", "1g", 0.5, 0, 0.5]], "relaxed_in": "r²SCAN+rVV10", "starting_structure": "a calculated one from the Alexandria database"}, "ground_state": {"method": "r²SCAN+rVV10", "program": "dft", "energy_above_hull_meV_per_atom": 11, "magnetic_order": "none"}, "notes_on_the_results": {"notes": ["By Löwdin's projections, As's p orbital along the axis of Vzz holds 1.33 electrons, and the two across it 1.32 each on average. These counts move charge from anions to cations, so they compare only between sites with like neighbours, and to about 0.03 electron. In our tests an imbalance of under 0.2 electron followed the gradient poorly.", "At La1, La2, Sb, Te1 and Te2, a coarser mesh of k-points may change the gradient by up to a quarter, or by 0.04 × 10²¹ V/m² where it is small."]}, "run_times": {"this_property": ["r²SCAN+rVV10 single point with electric field gradients, 2 runs (8 atoms): 30 s (686 k-points) and 46 s (1,458 k-points) on 16 vCPUs (AMD EPYC).", "r²SCAN+rVV10 single point (8 atoms, 336 k-points): 22 s on 16 vCPUs (AMD EPYC).", "Together these used 26 vCPU-minutes."]}}